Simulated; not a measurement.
{"film": "amorphous In–W–Zn oxide (In:W:Zn = 3:1:2)", "defect": "a proton", "series": "Protons in whole cells of amorphous oxides, from film to film", "method": "Plane-wave PAW DFT in our DFT code, at the one k-point (¼, ¼, ¼) and at the film's own fixed lattice. r²SCAN found the structures, with the middle of a smooth cutoff at 330 eV in the searches and then at 540 eV. HSE06, DD-PBE0 and HISS are single points at those structures, at 510 eV. DD-PBE0 has 1/ε∞ = 0.254 of exact exchange, by the film's calculated ε∞, and HISS is a double range-separated hybrid. An even number of electrons was relaxed without spin, and then tested for a lower magnetic state in r²SCAN, but in the hybrids' single points only where W has about a fifth or more of r²SCAN's highest filled level. \"HSE06, relaxed\" has each structure converged again in HSE06. The search alone was at the k-point (½, ½, ½). A site is named by the metals about its O in the perfect film. The proton was relaxed from three starts on every O, and from more on the lower ones, with no anneal of the film. The hydride was relaxed in holes throughout the cell, and again about the lowest. No search was made for single electrons on one or two W ions, which r²SCAN may not hold. A minimum or a hop wasn't kept if its atoms that move over 0.5 Å are 20 or more, and form a chain across the cell, and so join their own images. A glass can relax for good when it's disturbed. So at low or limiting minima the defect was undone and the film relaxed, and any gain of over 0.05 eV was added back there, and at each minimum that is nearer to that film than to the first. That test can miss a gain, so a low site may still owe some of its depth to one. It can also find a gain that a form hadn't taken, which puts that form too high. H⁻ was also searched at a few single sites of the same cell, at (¼, ¼, ¼) and with its hops. The lowest of those forms count too where, after tests for a chain and for a gain, they lie clearly under the others in r²SCAN or in a hybrid's single point. At −1, H was also searched throughout the cell as a hydroxyl beside two electrons that metals trap, mostly by drawing two metals together as the O between them made way, or by making room for a lone pair on any Sn, Sb or Ge. That search was at (¼, ¼, ¼), and passed over any form whose undoing left the glass itself lower. Each such form has its own correction for images. It had no hops, so how fast it arises is unknown. The table's energies are r²SCAN single points at 540 eV on the search's structures. An O's lowest minimum may also be one that the search for hops came upon, and the low sites were searched hardest. The cell's lowest were relaxed again at 540 eV. A formation energy has the Fermi level at the same method's conduction edge, with the atoms at rest, counts O from ½O₂ and H from ½H₂, and has Kumagai and Oba's correction for a charge's images, as the mean over the cell's converged structures at that charge. The level is the Fermi level at which the lowest forms that were found at the two charges tie, wherever they lie in the cell. It's counted from that edge, so one in the gap is negative. Lengths, charges and harmonic wavenumbers are r²SCAN's. A metal counts as bonded to O and to H within 2.65 and 2.45 Å for In, 2.55 and 2.25 Å for W and 2.5 and 2.25 Å for Zn. A bond to O is broken or made if it passes that by 0.15 Å on both sides.", "film's_making": "The film is modelled by 6 cubic and periodic cells of 155 atoms, with no surface and no hydrogen of their own. They're fully oxidised (In at +3, W at +6, Zn at +2), so no cation dopes them, and they have no carriers. A learned potential cooled each from a melt, at 30 K/ps from 1,900 to 700 K, at no pressure. Its cations began mixed at random, and cells so small can't show whether they would separate. r²SCAN relaxed the cells to zero pressure, though a cube keeps a shear stress, mostly of 1 to 2 GPa, and aged them: it put a vacancy (neutral, and +2) or a proton at each O, or a hydride beside each metal atom, relaxed, undid that and relaxed again, and kept forms that were over 0.04 eV lower with no O–O or metal–metal bond. A wider search can still find lower ones. A sputtered or ALD film isn't made so, and its structure may differ.", "known_errors": "The following tests are of the same methods in amorphous In–Ga–Zn oxides, and not in this film. In six cells of different compositions, r²SCAN's search for the proton went on with more starts at every O and about 70% more hops, which lowered the lowest site in one, by 0.06 eV. An anneal by a learned potential, of 32 ps at up to 900 K, then led to a deeper site in two, by 0.12 and 0.18 eV (9 and 15% of the long-range barrier), or in all six, by up to 0.5, if changes that span the cell count. None of those cells was of lowered density. Some of a site's depth in a hybrid may be a gain of the film's that r²SCAN lacks. The remaining tests were of defects at single sites in such films. Forms in five compositions were relaxed again in cells eight times as large, in r²SCAN at the lower cutoff and with no new search. Some bare vacancies then gave their electrons to the band, and fell by 0.4 to 1.5 eV (30% of r²SCAN's gap or more), so the small cell can hold forms that a film wouldn't. They were all three neutral ones whose filled level lay within 0.3 eV of the conduction edge, three of 13 from there to 0.7, and seven of nine at +1 within 0.6, but none of 13 deeper forms. With electrons kept at the defect, 39 levels moved by 0.05 eV (root mean square; 4% of that gap), and 81 formation energies by 0.06, but 20 others, in which more than five atoms move over 0.5 Å, by 0.18 (15%). At the same structures, 16 r²SCAN levels differed in VASP by 0.04 eV, and 40 formation energies by 0.07 (root mean squares; 3 and 5% of the gap). From each method's conduction edge, 29 levels lay on average 0.57 eV higher in r²SCAN than in the RPA with G₀W₀'s edge, and 0.40 higher in HSE06 (19 and 14% of G₀W₀'s gap). DD-PBE0's and HISS's differed from the RPA's by 2 and 5% of it (root mean squares), though their gaps are 17% wider. Those tests were made before the hydroxyl was searched at −1. With about twice the starts its energy stayed within 0.05 eV at 17 of 24 sites, fell at six, by up to 0.3 eV (about 25% of r²SCAN's gap), and rose at one, by 0.4. A site then also starts from the whole cell's other minima, which lowered about one in eight, by a median of 0.3 eV and up to 1.2. Others may be missed by as much. In cells eight times as large, 20 forms with two electrons trapped beside one H were relaxed again too. Five of the nine whose filled level lay over r²SCAN's conduction edge or within 0.3 eV of it gave them to the band, but none of 11 deeper ones. With their electrons kept, their levels moved by 0.05 eV (root mean square; 3% of r²SCAN's gap). With the hydroxyl, 13 r²SCAN levels differed in VASP by 0.02 eV (2% of the gap), and 11 lay on average 0.57 eV over the RPA's, HSE06's 0.36 over, DD-PBE0's 0.04 under and HISS's 0.06 over (19, 12, 1 and 2% of G₀W₀'s gap). The correction for images puts its whole charge at the H, which by a model of two point charges lowers its level by about 0.02 eV.", "lab_check": "Nothing that this method gives for defects in this film has been checked against measurements. Against six measured amorphous oxides with Sn or Mg, HSE06's gaps were on average 31% too narrow, and HISS's and DD-PBE0's 12 and 15% off (root mean squares). What follows is of the same method in oxides of In, Ga and Zn alone. We found no measured thermodynamic level or formation energy of this defect in an amorphous film, so those and their trends with composition are unchecked. r²SCAN and HSE06 make H a shallow donor in crystalline ZnO, In₂O₃ and β-Ga₂O₃, as H or muonium is observed to be, while DD-PBE0 and HISS put its (+1/−1) level 0.3 eV under β-Ga₂O₃'s conduction edge. In dense amorphous InGaZnO₄ each method makes the lowest H⁺ stabler than the lowest H⁻ up to the conduction edge, in all eight cells, and in HSE06 no neutral atom was stable at any of 58 sites, as measured carriers and muons imply. A hydroxyl beside two trapped electrons, which was searched after that check, is stabler than the cell's lowest H⁺ at the edge in one of them in DD-PBE0 and HISS, and in none in r²SCAN or HSE06. With no bar set, H⁻'s filled level there (at the 50 or so sites where it stood out from the valence band) was on average 27% shallower in HSE06 than a measured state that grows with H but may be OH's, and 3 to 6% deeper in HISS and DD-PBE0. Five of hydrogen's harmonic wavenumbers in crystalline ZnO and In₂O₃ were 5.3% from measured ones in r²SCAN (root mean square, with the stretches' anharmonicity taken out), which just misses our bar of 5%. HSE06's gap of amorphous InGaZnO₄ is 21% under measured ones, and DD-PBE0's and HISS's are 8 to 9% over.", "cell": {"name": "cell 6", "atoms": "In30 W10 Zn20 O95", "side_Å": 12.55, "film's_density_g/cm³": 6.67, "defects_per_cm³": "5e+20"}, "table_in_r²SCAN": {"columns": "the O and its metals; and at its lowest minimum, H's distances to that O and to the next in Å, the furthest move of an atom of the film in Å, and the energy. Energies are in eV, over the table's lowest.", "rows": ["60 InZn3 0.980 1.93 1.4 0.22", "62 In2Zn2 0.982 1.97 0.5 0.67", "63 In3 0.981 1.88 1.0 0.08", "64 In3Zn 1.028 1.48 1.4 0.37", "65 InWZn2 0.981 1.93 0.9 1.19", "66 In2Zn 1.049 1.44 1.3 0.19", "67 In2Zn 1.026 1.60 0.6 0.31", "68 InWZn2 0.971 2.23 0.4 0.80", "69 InWZn 0.987 1.97 0.5 0.66", "70 InW 1.000 1.72 0.5 0.88", "71 InWZn 0.972 2.15 0.3 0.60", "72 In4 1.021 1.52 0.8 0.67", "73 In2Zn2 0.984 1.77 0.8 1.40", "74 In3Zn 0.970 2.13 1.5 0.55", "75 In2W 0.977 1.94 0.5 0.56", "76 In3Zn 0.970 2.26 0.4 0.97", "77 In3W 0.985 1.90 0.5 1.96", "78 In2Zn2 0.977 1.96 1.4 0.03", "79 In3Zn 0.983 1.75 1.1 0.12", "80 In2WZn 0.971 2.02 0.9 0.94", "81 W2Zn 1.020 1.47 0.9 0.80", "82 WZn2 0.987 1.81 0.3 1.01", "83 In2W 1.000 1.84 1.1 1.30", "84 In2Zn2 1.017 1.54 1.3 0.25", "85 In2Zn2 1.054 1.42 1.3 0.19", "86 In2Zn 0.981 2.08 0.8 0.65", "87 WZn2 0.996 1.63 0.4 1.07", "88 In3Zn 0.979 1.88 1.2 0.58", "89 WZn2 0.991 1.70 0.6 0.97", "90 In3Zn 0.987 1.78 0.6 1.24", "91 In3W 0.995 1.82 1.1 1.13", "92 WZn 1.007 1.61 1.6 0.58", "93 InWZn 0.976 2.42 0.4 0.88", "94 In2Zn 0.984 1.75 0.7 0.70", "95 InWZn 0.979 1.76 0.8 0.57", "96 In3 1.058 1.46 1.0 0.42", "97 WZn 1.044 1.49 0.5 0.67", "98 In2Zn 1.014 1.53 0.4 0.05", "99 In2Zn2 0.981 1.94 0.7 0.87", "100 In2Zn 0.976 2.08 0.4 0.43", "101 In2W 0.985 1.79 0.6 0.69", "102 In3 1.003 1.63 1.3 0.06", "104 InWZn2 0.975 1.80 0.8 1.04", "105 In2WZn 1.000 1.60 1.9 0.44", "106 InWZn 0.984 1.77 0.7 0.96", "107 In3 0.991 1.79 0.3 0.44", "108 InW 0.968 2.49 0.8 0.77", "109 In2W 0.981 2.02 0.6 0.76", "110 InWZn 0.972 2.38 1.0 0.71", "111 InWZn 0.975 1.76 0.8 0.22", "112 In3Zn 0.968 2.38 1.0 0.86", "114 In3Zn 1.013 1.60 0.5 1.22", "115 W3 0.996 1.83 0.4 0.94", "116 WZn 1.029 1.50 0.3 0.17", "117 WZn 0.988 1.73 0.2 0.84", "118 InWZn2 0.990 1.67 1.0 1.04", "120 InWZn 0.975 1.96 0.9 0.88", "122 InW 0.989 1.70 0.4 0.86", "123 In3W 0.989 1.84 0.8 1.25", "124 In2W 0.985 1.99 0.7 0.82", "125 In4 0.995 1.82 1.4 0.30", "126 In3 0.978 1.92 0.3 0.39", "127 InWZn 0.988 1.78 0.7 0.39", "128 InWZn 0.981 1.72 0.7 0.60", "129 In2W 0.972 2.17 0.9 0.75", "130 In2WZn 0.996 1.59 1.7 0.45", "131 InWZn 0.973 2.00 0.2 0.29", "132 In2W 1.007 1.73 0.9 0.47", "133 In2WZn 1.032 1.47 0.7 0.81", "134 In2W 0.981 1.94 0.4 1.46", "135 In3 1.001 1.67 1.0 0.00", "136 In3 0.971 2.21 0.4 1.02", "137 In2WZn 0.996 1.67 0.5 1.15", "138 In3 1.002 1.73 0.5 0.51", "139 In3 0.995 1.66 0.4 0.28", "140 InWZn2 0.980 1.95 0.7 1.30", "141 WZn3 1.010 1.50 0.4 1.10", "142 InWZn 0.989 1.56 1.1 0.68", "143 InWZn 0.971 2.30 0.9 1.24", "144 InW 1.009 1.60 0.5 1.00", "145 In2Zn2 0.972 2.16 0.8 0.70", "146 WZn2 0.981 1.78 0.6 0.80", "147 In3Zn 0.996 1.68 0.5 1.19", "148 InZn2 0.986 1.79 0.4 0.40", "149 InZn3 0.999 1.75 1.1 0.55", "150 InZn3 1.014 1.58 1.1 0.37", "151 In2WZn 0.978 1.80 0.8 0.81", "152 InWZn2 0.978 1.96 0.9 0.66", "153 InZn3 0.988 1.74 0.9 0.14", "154 InWZn 0.990 1.66 1.8 0.76"], "mean_eV": 0.7, "standard_deviation_eV": 0.38, "mean_by_metals_eV": {"InZn3": "0.32 at 4 sites", "In3": "0.36 at 9 sites", "In2Zn": "0.39 at 6 sites", "WZn": "0.56 at 4 sites", "In2Zn2": "0.59 at 7 sites", "InWZn": "0.68 at 14 sites", "In2WZn": "0.77 at 6 sites", "In3Zn": "0.79 at 9 sites", "In2W": "0.85 at 8 sites", "InW": "0.88 at 4 sites", "WZn2": "0.96 at 4 sites", "InWZn2": "1.00 at 6 sites", "In3W": "1.45 at 3 sites"}}, "O_on_which_no_minimum_was_kept": {"InW": 3, "In2W": 1, "In4": 1}, "cell's_gap_eV": {"r²SCAN": 1.95, "HSE06": 3.04, "DD-PBE0": 3.79, "HISS": 3.93, "HSE06, relaxed": 3.1}, "lowest_at_charge_+1": [{"site": "O 135 (In3)", "its_metals_in_the_perfect_film_(and_how_many_O_each_has)": "In at 2.00 Å (5 O), In at 2.09 Å (6 O), In at 2.10 Å (6 O)", "hydrogen_is": "a hydroxyl", "hydrogen": [{"nearest_O_Å": 1.001, "next_O_Å": 1.67, "between_those_O_Å": 2.66, "nearest_O's_metals": "In at 2.12 Å (6 O), In at 2.21 Å (6 O), In at 2.33 Å (6 O)", "Bader_charge_e": 0.62}], "H's_wavenumbers_cm⁻¹": [3000, 1112, 1071], "film's_change": {"furthest_move": "Zn by 1.01 Å", "move_over_0.5_Å": "1 Zn, 1 In and 1 O", "bonds_broken": "1 In–O and 1 Zn–O", "bonds_made": "3 In–O and 1 Zn–O"}, "atoms_within_3.5_Å_xyz": "H 0.00 0.00 0.00; O 0.18 -0.23 0.96; O -0.49 0.60 -1.48; O -1.08 -2.18 -0.69; O 2.07 -1.10 -1.03; O 1.98 1.68 0.14; In -0.32 1.43 2.17; In 1.60 0.89 -1.94; In -1.03 -1.98 1.50; Zn -0.81 2.46 -1.17; In 2.21 -1.33 1.28; In -2.08 -0.78 -1.85; In 0.69 -2.58 -1.59; O -0.23 3.11 0.76; O 0.87 -2.91 1.29", "formation_energy_eV": {"r²SCAN": -0.79, "DD-PBE0": -0.24, "HISS": -0.24, "HSE06, relaxed": -0.53}}, {"site": "O 78 (In2Zn2)", "its_metals_in_the_perfect_film_(and_how_many_O_each_has)": "Zn at 2.03 Å (4 O), Zn at 2.06 Å (4 O), In at 2.10 Å (5 O), In at 2.22 Å (6 O)", "hydrogen_is": "a hydroxyl", "hydrogen": [{"nearest_O_Å": 0.977, "next_O_Å": 1.95, "between_those_O_Å": 2.86, "nearest_O's_metals": "Zn at 2.11 Å (4 O), In at 2.14 Å (5 O), In at 2.27 Å (5 O)", "Bader_charge_e": 0.63}], "H's_wavenumbers_cm⁻¹": [3530, 892, 701], "film's_change": {"furthest_move": "Zn by 1.37 Å", "move_over_0.5_Å": "4 Zn and 4 O", "bonds_broken": "1 In–O and 5 Zn–O", "bonds_made": "3 Zn–O"}, "atoms_within_3.5_Å_xyz": "H 0.00 0.00 0.00; O -0.85 0.15 0.46; O 1.27 -1.07 -1.03; O 1.36 0.44 2.10; In -0.46 -0.24 2.66; Zn -2.33 -1.34 0.36; O 0.48 1.12 -2.57; In -2.16 1.83 0.25; W 2.03 0.24 -2.00; O 2.67 1.30 -0.71; O 1.00 -2.87 1.08; O -1.22 -1.39 -2.87; Zn 0.48 -2.27 -2.53; O -1.76 -2.93 -0.41", "formation_energy_eV": {"r²SCAN": -0.76, "HSE06": -0.58, "DD-PBE0": -0.25, "HISS": -0.43, "HSE06, relaxed": -0.54}}, {"site": "O 135 (In3)", "its_metals_in_the_perfect_film_(and_how_many_O_each_has)": "In at 2.00 Å (5 O), In at 2.09 Å (6 O), In at 2.10 Å (6 O)", "hydrogen_is": "a hydroxyl", "hydrogen": [{"nearest_O_Å": 0.998, "next_O_Å": 1.69, "between_those_O_Å": 2.68, "nearest_O's_metals": "In at 2.12 Å (6 O), In at 2.21 Å (6 O), In at 2.33 Å (6 O)", "Bader_charge_e": 0.62}], "H's_wavenumbers_cm⁻¹": [3060, 1098, 1052], "film's_change": {"furthest_move": "Zn by 0.95 Å", "move_over_0.5_Å": "1 Zn, 1 O and 1 In", "bonds_broken": "1 In–O, 1 W–O and 1 Zn–O", "bonds_made": "4 In–O and 1 Zn–O"}, "atoms_within_3.5_Å_xyz": "H 0.00 0.00 0.00; O 0.18 -0.23 0.95; O -0.51 0.61 -1.49; O -1.10 -2.16 -0.70; O 2.04 -1.09 -1.01; O 1.94 1.71 0.13; In -0.30 1.45 2.14; In 1.58 0.90 -1.93; In -1.06 -1.97 1.50; Zn -0.85 2.48 -1.22; In 2.19 -1.35 1.31; In -2.10 -0.75 -1.84; In 0.67 -2.56 -1.60; O -0.26 3.14 0.65; O 0.84 -2.92 1.32", "formation_energy_eV": {"r²SCAN": -0.73}, "notes": ["Here or in a minimum beside it the film itself has relaxed for good, for which 0.11 eV, from the search, was added to every method's energy."]}, {"site": "O 102 (In3)", "its_metals_in_the_perfect_film_(and_how_many_O_each_has)": "In at 1.96 Å (5 O), In at 2.03 Å (5 O), In at 2.15 Å (5 O)", "hydrogen_is": "a hydroxyl", "hydrogen": [{"nearest_O_Å": 1.002, "next_O_Å": 1.63, "between_those_O_Å": 2.63, "nearest_O's_metals": "In at 2.03 Å (6 O), In at 2.06 Å (6 O)", "Bader_charge_e": 0.63}], "H's_wavenumbers_cm⁻¹": [2951, 1266, 889], "film's_change": {"furthest_move": "In by 1.30 Å", "move_over_0.5_Å": "4 In, 4 O and 1 Zn", "bonds_broken": "7 In–O, 1 W–O and 1 Zn–O", "bonds_made": "10 In–O and 1 Zn–O"}, "atoms_within_3.5_Å_xyz": "H 0.00 0.00 0.00; O 0.10 0.96 0.25; O -0.10 -1.52 -0.60; In 0.04 1.91 -1.54; O 1.39 -0.82 2.09; In 1.27 1.29 1.92; O -2.58 0.66 0.43; O 1.67 0.50 -2.15; In 0.29 -2.48 1.27; O -1.68 0.80 -2.18; In 1.72 -1.85 -1.60; In -1.44 -1.40 -2.23; O -1.59 -1.94 1.98; In -2.08 -0.07 2.47; O -0.66 1.36 2.91; O 3.28 0.91 0.62; Zn 3.16 -1.07 1.03", "formation_energy_eV": {"r²SCAN": -0.73, "HSE06": -0.42, "DD-PBE0": -0.08, "HISS": -0.06}, "notes": ["Converging it again in HSE06 moved an atom by 0.9 Å, to another structure, so that has no value."]}, {"site": "O 63 (In3)", "its_metals_in_the_perfect_film_(and_how_many_O_each_has)": "In at 2.08 Å (5 O), In at 2.14 Å (6 O), In at 2.14 Å (5 O)", "hydrogen_is": "a hydroxyl", "hydrogen": [{"nearest_O_Å": 0.981, "next_O_Å": 1.88, "between_those_O_Å": 2.83, "nearest_O's_metals": "In at 2.16 Å (6 O), In at 2.20 Å (5 O), In at 2.64 Å (6 O)", "Bader_charge_e": 0.6}], "H's_wavenumbers_cm⁻¹": [3414, 1103, 725], "film's_change": {"furthest_move": "O by 1.02 Å", "move_over_0.5_Å": "4 O and 1 Zn", "bonds_broken": "3 Zn–O", "bonds_made": "2 In–O and 1 Zn–O"}, "atoms_within_3.5_Å_xyz": "H 0.00 0.00 0.00; O -0.47 -0.85 0.15; O 0.76 1.51 -0.82; In 0.55 -2.44 -0.90; In -2.59 -0.39 0.48; In 1.62 0.13 -2.19; O -2.43 1.18 -0.83; O 2.39 -1.30 -0.90; In -1.02 2.75 -0.65; Zn 0.63 1.66 2.48; O -0.31 -0.18 3.07; Zn 2.68 -1.33 1.00; O 2.44 0.37 2.09; O -0.77 2.73 1.57; In -0.38 -2.18 2.44; O 1.30 -2.72 1.37", "formation_energy_eV": {"r²SCAN": -0.72, "HSE06": -0.6, "DD-PBE0": -0.27, "HISS": -0.38, "HSE06, relaxed": -0.56}}], "lowest_H⁻_at_charge_−1,_from_142_starts": [{"hydrogen_is": "H on metal", "hydrogen": [{"nearest_O_Å": 2.586, "its_metals": "In at 1.85 Å (4 O), In at 1.92 Å (5 O)", "Bader_charge_e": -0.43}], "H's_wavenumbers_cm⁻¹": [1555, 815, 570], "film's_change": {"furthest_move": "O by 1.92 Å", "move_over_0.5_Å": "1 O and 1 Zn", "bonds_broken": "2 In–O and 1 Zn–O", "bonds_made": "1 In–O and 3 Zn–O"}, "atoms_within_3.5_Å_xyz": "H 0.00 0.00 0.00; In -0.13 -0.97 1.57; In 1.28 0.98 -1.05; O -2.04 1.53 0.41; O -0.38 2.06 -1.92; O 1.61 2.25 0.66; O 0.95 -0.46 -2.66; Zn -1.00 -0.72 -2.60; O 1.39 -2.29 1.11; O 1.53 0.22 2.45; O -1.77 -2.15 1.15; O 2.96 -0.20 -0.58; Zn -1.03 2.92 1.17; O -2.72 0.00 -2.02; In 2.99 -0.99 1.46", "formation_energy_eV": {"r²SCAN": -0.22, "HSE06": -0.3, "DD-PBE0": -0.66, "HISS": -0.68, "HSE06, relaxed": -0.33}}, {"hydrogen_is": "H on metal", "hydrogen": [{"nearest_O_Å": 2.658, "its_metals": "In at 1.76 Å (5 O)", "Bader_charge_e": -0.4}], "H's_wavenumbers_cm⁻¹": [1611, 686, 435], "film's_change": {"furthest_move": "Zn by 1.13 Å", "move_over_0.5_Å": "2 Zn, 5 O and 1 In", "bonds_broken": "3 In–O and 3 Zn–O", "bonds_made": "3 In–O and 1 Zn–O"}, "atoms_within_3.5_Å_xyz": "H 0.00 0.00 0.00; In 0.80 0.03 -1.57; O -0.69 -0.28 2.55; In 0.36 1.52 2.21; O -0.17 2.11 -1.78; O 1.26 -2.11 -1.37; Zn -2.27 -0.65 1.56; O 0.97 2.68 0.59; O -1.38 2.37 1.21; O -2.05 -2.20 0.41; Zn 1.14 -1.41 2.46; O 2.93 0.91 -0.42; In -0.27 -3.23 -0.52; Zn -2.06 1.59 -2.21; W -0.70 3.41 -0.19", "formation_energy_eV": {"r²SCAN": -0.04, "HSE06": -0.23, "DD-PBE0": -0.6, "HISS": -0.67, "HSE06, relaxed": -0.26}}, {"hydrogen_is": "H on metal", "hydrogen": [{"nearest_O_Å": 2.681, "its_metals": "In at 1.74 Å (3 O)", "Bader_charge_e": -0.36}], "H's_wavenumbers_cm⁻¹": [1641, 655, 468], "film's_change": {"furthest_move": "Zn by 0.99 Å", "move_over_0.5_Å": "1 Zn and 5 O", "bonds_broken": "3 In–O, 2 W–O and 1 Zn–O", "bonds_made": "2 In–O and 2 Zn–O"}, "atoms_within_3.5_Å_xyz": "H 0.00 0.00 0.00; In 0.66 -0.34 -1.58; Zn -2.11 -0.43 1.09; O -0.28 2.24 -1.44; O -0.86 -0.16 2.56; O 1.29 -2.28 -1.13; O -2.80 0.04 -0.79; In 0.34 1.58 2.48; O 2.86 0.95 0.42; O 0.87 2.79 0.90; Zn 0.63 -1.44 2.66; O -1.99 -2.31 0.59; Zn -2.09 1.53 -1.82; O -1.48 2.39 1.55; In -0.28 -3.34 -0.38; O -0.49 -0.53 -3.30", "formation_energy_eV": {"r²SCAN": -0.01, "HSE06": -0.3, "DD-PBE0": -0.66, "HISS": -0.88, "HSE06, relaxed": -0.35}, "notes": ["It came from the search at a single site, whose runs are in that one's record.", "Here or in a minimum beside it the film itself has relaxed for good, for which 0.11 eV, from the search, was added to every method's energy."]}], "level_(+1/−1)_with_H⁻_alone_at_−1,_from_the_conduction_edge_eV": {"r²SCAN": 0.29, "HSE06": 0.15, "DD-PBE0": -0.19, "HISS": -0.22, "HSE06, relaxed": 0.11}, "methods_agree_on_its_sign": false, "lowest_hydroxyls_beside_two_trapped_electrons_at_charge_−1,_from_331_starts": [{"hydrogen_is": "a hydroxyl", "hydrogen": [{"nearest_O_Å": 1.014, "next_O_Å": 1.54, "between_those_O_Å": 2.56, "nearest_O's_metals": "In at 2.13 Å (6 O), Zn at 2.14 Å (5 O), In at 2.24 Å (4 O)", "Bader_charge_e": 0.62}], "trapped_electrons": {"of_the_highest_filled_level": "In with 4 O has 23% (and gains 0.66 e), Zn with 3 O has 22% (and gains 0.43 e)", "closest_of_those_metals": "In–Zn at 2.50 Å, against 2.96 in the perfect film"}, "H's_wavenumbers_cm⁻¹": [2727, 1266, 1120], "film's_change": {"furthest_move": "O by 2.89 Å", "move_over_0.5_Å": "2 O and 2 Zn", "bonds_broken": "2 In–O and 3 Zn–O", "bonds_made": "2 In–O and 4 Zn–O"}, "atoms_within_3.5_Å_xyz": "H 0.00 0.00 0.00; O 0.73 -0.66 -0.27; O -0.98 1.09 0.49; In 0.68 -1.57 1.78; Zn 0.09 -1.22 -2.23; O 0.68 1.67 -1.81; O -1.75 -0.44 -1.84; In 2.37 0.51 -0.98; In -1.55 1.64 -1.44; Zn 0.03 2.46 1.30; Zn -1.79 -1.48 2.17; O 2.63 1.78 0.75; In -2.94 1.09 1.49; O 2.09 -0.93 -2.61; O 2.44 -0.25 2.46", "formation_energy_eV": {"r²SCAN": -0.99, "HSE06": -1.2, "DD-PBE0": -1.56, "HISS": -1.58, "HSE06, relaxed": -1.23}, "notes": ["The film doesn't go back once this form is undone, but in r²SCAN stays 1.22 eV over where it began, which could hide a gain of its own."]}, {"hydrogen_is": "a hydroxyl", "hydrogen": [{"nearest_O_Å": 0.971, "next_O_Å": 2.02, "between_those_O_Å": 2.94, "nearest_O's_metals": "In at 2.08 Å (5 O), In at 2.17 Å (5 O)", "Bader_charge_e": 0.61}], "trapped_electrons": {"of_the_highest_filled_level": "In with 3 O has 22% (and gains 0.79 e), Zn with 3 O has 17% (and gains 0.37 e)", "closest_of_those_metals": "In–Zn at 2.51 Å, against 4.08 in the perfect film"}, "H's_wavenumbers_cm⁻¹": [3627, 1040, 505], "film's_change": {"furthest_move": "O by 1.95 Å", "move_over_0.5_Å": "7 O, 3 Zn and 1 In", "bonds_broken": "4 In–O and 5 Zn–O", "bonds_made": "3 In–O and 5 Zn–O"}, "atoms_within_3.5_Å_xyz": "H 0.00 0.00 0.00; O -0.52 0.80 0.18; O 0.65 -1.89 0.31; In -1.83 1.39 -1.33; O 1.21 -0.03 2.39; In -0.20 1.56 2.19; O 2.96 0.63 0.20; O -0.63 0.56 -2.96; Zn -1.20 -2.79 0.75; W 1.38 -1.90 2.07; O -0.92 -2.03 -2.31; O 1.35 2.23 -2.13; O -2.74 -1.97 0.13; O -0.71 -2.13 2.56", "formation_energy_eV": {"r²SCAN": -0.59, "HSE06": -0.78, "DD-PBE0": -1.13, "HISS": -1.12, "HSE06, relaxed": -0.79}, "notes": ["The film doesn't go back once this form is undone, but in r²SCAN stays 0.34 eV over where it began, which could hide a gain of its own."]}], "that_level_with_the_lower_of_H⁻_and_a_hydroxyl_beside_two_trapped_electrons_eV": {"r²SCAN": -0.1, "HSE06": -0.3, "DD-PBE0": -0.64, "HISS": -0.58, "HSE06, relaxed": -0.33}, "methods_agree_on_that_one's_sign": true, "notes": ["The defect was undone at 79 minima of charge +1, and gains of up to 0.11 eV were added back at 8 of all 369.", "At 540 eV, 1 of the search's low minima became the same structure as another, which is counted once."], "run_times": ["rough r²SCAN relaxations of a search, in our DFT code, 161 runs (155 to 156 atoms): 130 to 4,302 s each on 4 vCPUs (AMD EPYC, AMD EPYC 9755, Intel Xeon).", "r²SCAN single points at the search's sites, with the search for lower states, in our DFT code, 4 runs (156 atoms): 90 to 140 s each on one H100.", "r²SCAN relaxation and single point, in our DFT code, 14 runs (155 to 156 atoms): 217 to 873 s each on 8 vCPUs (AMD EPYC, AMD EPYC 9755, Intel Xeon).", "single points in HSE06, DD-PBE0, HISS, with the search for lower states, in our DFT code, 24 runs (155 to 156 atoms): 42 to 97 s each on one H100.", "HSE06 relaxation and single point, in our DFT code, 12 runs (155 to 156 atoms): 22 to 34 s each on one H100.", "single points in r²SCAN, HSE06, DD-PBE0, HISS, with the search for lower states, in our DFT code (155 atoms): 126 s on one H100.", "single points in HSE06, with the search for lower states, in our DFT code (155 atoms): 41 s on one H100.", "the whole cell's rough r²SCAN force constants, by finite differences, in our DFT code, 19 runs (156 atoms): 115 to 210 s each on one H100.", "r²SCAN saddle search and single point, in our DFT code, 12 runs (156 atoms): 264 to 491 s each on 8 vCPUs (AMD EPYC, Intel Xeon).", "HSE06 saddle search and single point, in our DFT code, 12 runs (156 atoms): 29 to 71 s each on one H100.", "the molecule H₂ in each method, in our DFT code (2 atoms): 42 s on one H200.", "r²SCAN force constants by finite differences, in our DFT code, 11 runs (156 atoms): 224 to 674 s each on 8 vCPUs (AMD EPYC, Intel Xeon)."]}